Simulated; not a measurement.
{"subject": "β-Ga₂O₃ with Cr on 4.17% of the Ga sites (1.6×10²¹ cm⁻³)", "series": ["Dopants on 4.17% of the Ga sites of β-Ga₂O₃ (1.6×10²¹ cm⁻³)", "Cr on Ga in β-Ga₂O₃"], "host": {"name": "β-Ga₂O₃", "space_group": "C2/m", "conventional_vectors_ang": {"a": [12.256, 0.0, 0.005], "b": [0.0, 3.04, 0.0], "c": [-1.389, 0.0, 5.641]}, "about": "Its lattice was relaxed beforehand in our DFT code, with r²SCAN.", "conduction_edge_at": "Γ", "valence_edge_at": "a point 0.70 Å⁻¹ from Γ"}, "cell": {"about": "One neutral dopant in a periodic cell with the undoped lattice, so the dopants form an ordered array, all of them substitutional, with no pairs, clusters or compensating defects. It doesn't show whether so much can be dissolved, or how much of it would be active in a real sample. In particular, one neutral dopant can't form a negative DX centre by taking another's electron.", "formula": "Ga23O36Cr", "nearest_dopants_apart_ang": 8.7, "vectors_ang": [[4.74, 4.56, 5.643], [-4.74, 4.56, -5.643], [-7.517, 4.56, 5.638]]}, "structure": {"method": "r²SCAN in VASP 6.6.1 (our patched build), on a k-mesh of 3×3×3, through Γ, with our own optimiser. PBEsol first relaxed 9 starts with no symmetry in a cell of 60 atoms: the dopant on each of the 2 distinct sites, and on the best one or two, with its neighbours moved out or in, with a bond broken in either of two ways, and shaken. r²SCAN then relaxed the lowest few there, each with the symmetry that it nearly had, and the best once more with no symmetry and a bond stretched. That search was repeated in a cell of 30 atoms, where free electrons cost more, and its best form, if new, was tried too. A form with less symmetry is taken only if it's lower by about 0.03 eV. In r²SCAN, a dopant whose valence differs from the replaced atom's began with a moment, and unless one is given lost it, or was lower without it. A hybrid's own relaxation, which wasn't run, might trap a carrier that this leaves free.", "known_error": "The search can miss a lower form for a dopant with two or more spare electrons. ", "site": "Ga 4i, beside 6 O", "point_group": "m", "keeps_the_site's_symmetry": true, "dopant's_move_ang": 0.05, "bonds_ang": ["O 1.959", "O 1.968", "O 1.968", "O 2.001", "O 2.041", "O 2.041"], "moment_bohr_magnetons": 3.0, "the_replaced_atom's_bonds_ang": ["O 1.938", "O 1.945", "O 1.945", "O 2.012", "O 2.073", "O 2.073"], "atoms_near_the_dopant_ang": ["Cr 0.000 0.000 0.000", "O 1.918 0.000 0.400", "O -0.360 1.516 1.202", "O -0.360 -1.516 1.202", "O -1.894 0.000 -0.647", "O 0.171 1.522 -1.350", "O 0.171 -1.522 -1.350", "Ga 0.003 3.041 0.055", "Ga 0.003 -3.041 0.055", "Ga -1.722 1.523 -2.046", "Ga -1.722 -1.523 -2.046", "Ga -3.217 0.000 0.671", "Ga 0.115 1.515 2.974", "Ga 0.115 -1.515 2.974", "Ga 2.912 -1.520 0.672", "Ga 2.912 1.520 0.672", "Ga 1.507 1.520 -2.660", "Ga 1.507 -1.520 -2.660", "O 2.501 0.000 -2.365", "O 1.116 0.000 3.274", "O -1.355 0.000 -3.199", "O 1.913 -3.040 0.385", "O 1.913 3.040 0.385", "O -1.885 3.039 -0.643", "O -1.885 -3.039 -0.643", "O -2.742 0.000 2.444"]}, "lattice_strain": {"method": "r²SCAN in VASP 6.6.1 (our patched build): the doped cell's stress, less the undoped cell's and corrected for the plane waves' cutoff and the forces left on its atoms, over the host's stiffness. This is the strain that would free the cell, to first order, averaged over the dopant's orientations. It includes the free carriers' own effect. The bands below are at the undoped lattice, and the gap's further change is the undoped host's under this strain, in r²SCAN.", "known_error": "Against measured lattices, for 17 dopants in Si, Ge, diamond, GaAs, GaSb and two oxides, the median error in the strain over the dopants' density was 0.25 Å³, or 9%, with every sign right, which passed our check. In those oxides, Nb's in SrTiO₃ was 1% too large, and Sn's in In₂O₃ 37% too small. It has no layered host.", "mean_linear_strain_percent": 0.013, "by_axis_percent": {"along a": 0.025, "along b": 0.009, "normal to a and b": 0.006}, "linear_strain_over_the_dopants'_density_ang3": 0.08, "gap's_further_change_eV": -0.003}, "bands": {"method": "Each method is a self-consistent run in VASP 6.6.1 (our patched build) on the structure above, with a Gaussian smearing of 0.08 eV and no spin–orbit coupling. Our own script unfolds its orbitals by projecting them on the host's Bloch states. A doped cell's band edge is where most of the weight of the host's edge state has gone, so the dopant's own states may lie in the gap beyond it. Where the dopant splits degenerate states, an edge or valley is the mean of those that fold onto one k-point of the cell. Changes are from the same cell with no dopant, and an edge's own shift is against the mean potential at the cores of the host's atoms beyond the dopant's neighbours. A share on an atom is that of the weight within all the atoms' spheres. Carriers count as free where over half of their orbital (or 35%, if that gives a whole number of them) lies on the host's few states nearest the edge, or nearly all on its nearest dozen, and the edge itself holds some. Two filled orbitals that share one such state evenly count as one. The plane waves reach 430 eV, with the PAW files Cr_sv_GW, Ga_d_GW and O_GW. The structure and its strain were calculated with Cr_pv. The array folds host states near the conduction edge onto each other, and the dopant's self-consistent potential mixes them. The scattering potential is the root-mean-square matrix element between those that first become nearly level, about 1.21 eV from the edge and 0.67 Å⁻¹ apart, times the cell's volume. Where a second band is nearly level at the same wavevector, the mean includes the element with it too, which may be zero by symmetry. In the Born approximation the rate of scattering between them goes as its square. It isn't a mobility, and says nothing of scattering between other states. It's left out where the dopant mixes them strongly with further levels. Levels are from the doped cell's valence edge, and their ranges are over the k-points that were run. The dopant's own are the states with over a quarter of their weight on it, within the energies that were looked at.", "known_error": "Which of a dopant's carriers are bound, and its own levels, weren't checked against measurements, and one dopant in a cell can't be a mixture of charge states. Mo on 6.25% of In₂O₃'s In sites has no free electrons here in HSE06, though measured Mo-doped films have 2 to 5×10²⁰ cm⁻³. In our tests on F in ZnO and Al in Si, a cutoff of 620 eV with finer grids moved the meta-GGAs' change of gap, Fermi level and mass by at most 1%. For Al in 54 atoms of Si, a finer k-mesh moved HSE06's by 3%, 1% and under 1%. The array's shape matters. For 147 dopants in two shapes of cell, scaled to one concentration, r²SCAN's change of gap differed by a median of 0.012 eV (28% of it), and for one in ten by over 0.04 eV, or more than its own size. ", "HSE06, a screened hybrid": {"k_mesh": "2×2×2, shifted off Γ", "spin": "It was started with a moment, and the array's moments are all parallel. An edge's level is the two spins' mean.", "outcome": "It gives no free carriers.", "moment_bohr_magnetons": {"cell": 3.0, "in_the_dopant's_sphere": 2.73, "in_its_neighbours'": -0.04}, "undoped_gap_eV": 4.149, "gap_change_eV": 0.117, "conduction_edge": {"shift_eV": 0.111, "weight_kept_percent": 98, "on_the_dopant_percent": 0.3, "minority_spin_over_majority_eV": 0.013}, "valence_edge": {"shift_eV": -0.006, "weight_kept_percent": 97, "on_the_dopant_percent": 0.4, "minority_spin_over_majority_eV": 0.021}, "gap_between_the_cell's_filled_and_empty_bands_at_the_k_points_run_eV": 3.652, "conduction_band_at_the_level_that_one_electron_for_each_dopant_would_reach": {"slope_over_the_undoped_band's": 0.94, "with_only_the_seven_nearest_put_down_to_the_array": 0.94, "with_the_array's_own_slowing": 0.93, "weight_kept_percent": 94, "on_the_dopant_percent": 2.6, "mostly_in_its_shell": "d", "on_the_replaced_atom_when_undoped_percent": 2.1}, "scattering_potential_for_electrons_eV_ang3": 43.0, "impurity_bands_in_the_gap": [{"spin": "majority", "range_at_its_few_k_points_eV": [0.17, 0.21], "on_the_dopant_percent": 64, "on_its_neighbours_percent": 17, "can_hold_electrons": 1}, {"spin": "majority", "range_at_its_few_k_points_eV": [0.42, 0.61], "on_the_dopant_percent": 60, "on_its_neighbours_percent": 26, "can_hold_electrons": 2}], "dopant's_own_levels": [{"shell": "d", "lies": "in the gap", "spin": "majority", "mean_eV": 0.4, "range_eV": [0.17, 0.61], "filled_percent": 100, "on_the_dopant_percent": 62}, {"shell": "d", "lies": "in the conduction band", "spin": "majority", "mean_eV": 6.11, "range_eV": [5.9, 6.19], "filled_percent": 0, "on_the_dopant_percent": 68}, {"shell": "d", "lies": "in the conduction band", "spin": "minority", "mean_eV": 7.02, "range_eV": [6.55, 7.76], "filled_percent": 0, "on_the_dopant_percent": 61}], "energies_looked_at_eV": [-1.1, 7.8], "notes": ["The cell's own gap is narrower than that between these edges, since other states lie between them.", "Its k-mesh is too coarse to give a wide band's mean level or filling, and may part one such band into several entries."]}, "r²SCAN, a meta-GGA": {"k_mesh": "4×4×4, shifted off Γ", "spin": "It was started with a moment, and the array's moments are all parallel. An edge's level is the two spins' mean.", "outcome": "It gives no free carriers.", "moment_bohr_magnetons": {"cell": 3.0, "in_the_dopant's_sphere": 2.68, "in_its_neighbours'": 0.0}, "undoped_gap_eV": 2.964, "gap_change_eV": 0.118, "conduction_edge": {"shift_eV": 0.111, "weight_kept_percent": 98, "on_the_dopant_percent": 0.3, "minority_spin_over_majority_eV": 0.016}, "valence_edge": {"shift_eV": -0.007, "weight_kept_percent": 99, "on_the_dopant_percent": 0.2, "minority_spin_over_majority_eV": 0.016}, "gap_between_the_cell's_filled_and_empty_bands_at_the_k_points_run_eV": 1.919, "conduction_band_at_the_level_that_one_electron_for_each_dopant_would_reach": {"slope_over_the_undoped_band's": 0.9, "with_only_the_seven_nearest_put_down_to_the_array": 0.89, "with_the_array's_own_slowing": 0.88, "weight_kept_percent": 87, "on_the_dopant_percent": 6.4, "mostly_in_its_shell": "d", "on_the_replaced_atom_when_undoped_percent": 2.0}, "scattering_potential_for_electrons_eV_ang3": 40.0, "impurity_bands_in_the_gap": [{"spin": "majority", "mean_eV": 0.97, "range_eV": [0.74, 1.16], "filled_percent": 100, "on_the_dopant_percent": 77, "on_its_neighbours_percent": 15, "can_hold_electrons": 3}], "dopant's_own_levels": [{"shell": "d", "lies": "in the gap", "spin": "majority", "mean_eV": 0.96, "range_eV": [0.74, 1.16], "filled_percent": 100, "on_the_dopant_percent": 77}, {"shell": "d", "lies": "in the conduction band", "spin": "majority", "mean_eV": 4.69, "range_eV": [4.4, 4.86], "filled_percent": 0, "on_the_dopant_percent": 66}, {"shell": "d", "lies": "in the conduction band", "spin": "minority", "mean_eV": 5.38, "range_eV": [4.94, 6.24], "filled_percent": 0, "on_the_dopant_percent": 69}], "energies_looked_at_eV": [-1.1, 6.6], "notes": ["The cell's own gap is narrower than that between these edges, since other states lie between them."]}, "TASK, a meta-GGA made for band gaps": {"k_mesh": "4×4×4, shifted off Γ", "spin": "It was started with a moment, and the array's moments are all parallel. An edge's level is the two spins' mean.", "outcome": "It gives no free carriers.", "moment_bohr_magnetons": {"cell": 3.0, "in_the_dopant's_sphere": 2.84, "in_its_neighbours'": -0.18}, "undoped_gap_eV": 4.058, "gap_change_eV": 0.116, "conduction_edge": {"shift_eV": 0.11, "weight_kept_percent": 98, "on_the_dopant_percent": 0.2, "minority_spin_over_majority_eV": 0.026}, "valence_edge": {"shift_eV": -0.007, "weight_kept_percent": 98, "on_the_dopant_percent": 0.2, "minority_spin_over_majority_eV": 0.003}, "gap_between_the_cell's_filled_and_empty_bands_at_the_k_points_run_eV": 2.876, "conduction_band_at_the_level_that_one_electron_for_each_dopant_would_reach": {"slope_over_the_undoped_band's": 0.98, "with_only_the_seven_nearest_put_down_to_the_array": 0.97, "with_the_array's_own_slowing": 0.96, "weight_kept_percent": 96, "on_the_dopant_percent": 1.2, "mostly_in_its_shell": "d", "on_the_replaced_atom_when_undoped_percent": 2.1}, "scattering_potential_for_electrons_eV_ang3": 43.0, "impurity_bands_in_the_gap": [{"spin": "majority", "mean_eV": 0.92, "range_eV": [0.89, 0.93], "filled_percent": 100, "on_the_dopant_percent": 81, "on_its_neighbours_percent": 10, "can_hold_electrons": 1}, {"spin": "majority", "mean_eV": 1.23, "range_eV": [1.17, 1.29], "filled_percent": 100, "on_the_dopant_percent": 76, "on_its_neighbours_percent": 17, "can_hold_electrons": 2}], "dopant's_own_levels": [{"shell": "d", "lies": "in the gap", "spin": "majority", "mean_eV": 1.12, "range_eV": [0.89, 1.29], "filled_percent": 100, "on_the_dopant_percent": 78}, {"shell": "d", "lies": "in the conduction band", "spin": "majority", "mean_eV": 4.51, "range_eV": [4.41, 4.6], "filled_percent": 0, "on_the_dopant_percent": 73}, {"shell": "d", "lies": "in the conduction band", "spin": "minority", "mean_eV": 6.36, "range_eV": [5.92, 7.26], "filled_percent": 0, "on_the_dopant_percent": 71}], "energies_looked_at_eV": [-1.1, 7.7], "notes": ["The cell's own gap is narrower than that between these edges, since other states lie between them."]}, "LAK, a meta-GGA made for gaps and bonding": {"k_mesh": "4×4×4, shifted off Γ", "spin": "It was started with a moment, and the array's moments are all parallel. An edge's level is the two spins' mean.", "outcome": "It gives no free carriers.", "moment_bohr_magnetons": {"cell": 3.0, "in_the_dopant's_sphere": 2.69, "in_its_neighbours'": 0.02}, "undoped_gap_eV": 3.243, "gap_change_eV": 0.115, "conduction_edge": {"shift_eV": 0.109, "weight_kept_percent": 98, "on_the_dopant_percent": 0.3, "minority_spin_over_majority_eV": 0.014}, "valence_edge": {"shift_eV": -0.006, "weight_kept_percent": 98, "on_the_dopant_percent": 0.2, "minority_spin_over_majority_eV": 0.016}, "gap_between_the_cell's_filled_and_empty_bands_at_the_k_points_run_eV": 2.352, "conduction_band_at_the_level_that_one_electron_for_each_dopant_would_reach": {"slope_over_the_undoped_band's": 0.89, "with_only_the_seven_nearest_put_down_to_the_array": 0.88, "with_the_array's_own_slowing": 0.87, "weight_kept_percent": 85, "on_the_dopant_percent": 7.7, "mostly_in_its_shell": "d", "on_the_replaced_atom_when_undoped_percent": 2.1}, "scattering_potential_for_electrons_eV_ang3": 39.0, "impurity_bands_in_the_gap": [{"spin": "majority", "mean_eV": 0.81, "range_eV": [0.58, 1.0], "filled_percent": 100, "on_the_dopant_percent": 75, "on_its_neighbours_percent": 16, "can_hold_electrons": 3}], "dopant's_own_levels": [{"shell": "d", "lies": "in the gap", "spin": "majority", "mean_eV": 0.8, "range_eV": [0.58, 1.0], "filled_percent": 100, "on_the_dopant_percent": 75}, {"shell": "d", "lies": "in the conduction band", "spin": "majority", "mean_eV": 4.92, "range_eV": [4.65, 5.11], "filled_percent": 0, "on_the_dopant_percent": 68}, {"shell": "d", "lies": "in the conduction band", "spin": "minority", "mean_eV": 5.33, "range_eV": [5.0, 5.69], "filled_percent": 0, "on_the_dopant_percent": 78}, {"shell": "d", "lies": "in the conduction band", "spin": "minority", "mean_eV": 6.24, "range_eV": [5.95, 6.79], "filled_percent": 0, "on_the_dopant_percent": 49}], "energies_looked_at_eV": [-1.1, 6.9], "notes": ["The cell's own gap is narrower than that between these edges, since other states lie between them."]}, "agreement": "The methods agree on the number of free carriers. At the undoped lattice the gap widens in HSE06, r²SCAN, TASK and LAK."}, "run_times": ["PBEsol relaxation of a doped cell in VASP, 18 runs (30 to 60 atoms): 105 to 1,138 s each on 8 vCPUs (AMD EPYC).", "r²SCAN relaxation of a doped cell in VASP, 6 runs (30 to 60 atoms): 972 to 2,960 s each on 32 vCPUs (AMD EPYC, Intel Xeon).", "r²SCAN stress of the doped cell in VASP (60 atoms): 41,756 s on 32 vCPUs (AMD EPYC).", "r²SCAN stress of the undoped cell in VASP (60 atoms): 1,383 s on 32 vCPUs (AMD EPYC).", "r²SCAN bands of the doped cell in VASP (60 atoms): 2,641 s on 32 vCPUs (AMD EPYC).", "r²SCAN bands of the undoped cell in VASP (60 atoms): 1,016 s on 32 vCPUs (AMD EPYC).", "TASK bands of the doped cell in VASP (60 atoms): 2,784 s on 32 vCPUs (AMD EPYC).", "TASK bands of the undoped cell in VASP (60 atoms): 1,125 s on 32 vCPUs (AMD EPYC).", "LAK bands of the doped cell in VASP (60 atoms): 1,271 s on 32 vCPUs (AMD EPYC).", "LAK bands of the undoped cell in VASP (60 atoms): 1,066 s on 32 vCPUs (AMD EPYC).", "HSE06 bands of the doped cell in VASP (60 atoms): 9,502 s on 32 vCPUs (AMD EPYC).", "HSE06 bands of the undoped cell in VASP (60 atoms): 4,177 s on 32 vCPUs (AMD EPYC)."]}